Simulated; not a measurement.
{"formula": "Ta2Nb2Pd", "space_group": "Fmmm", "property": "plasma frequency and Fermi velocity", "method": {"name": "r²SCAN", "program": "The DFT code and BoltzTraP2 26.3.1", "known_error": "In our tests on 28 metals, its plasma frequencies missed the measured ones by 13% in the median and were mostly too high, most of all in the magnets Fe and FeSn, at 1.7 and 2.6 times the measured."}, "notes": ["BoltzTraP2 interpolated the bands from 1013 irreducible k-points. The sums over the Fermi surface are at 300 K, without spin–orbit coupling. The plasma frequency is Drude's, unscreened. All electrons are taken to have one mean free path λ, which isn't calculated. Correlations that make electrons heavier are left out."], "values": {"plasma_frequency_eV": 5.47, "rms_fermi_velocity_1e5_m_per_s": 4.24, "resistivity_times_mean_free_path_1e-16_ohm_m2": 7.87, "lowest_plasma_frequency_eV": 4.26, "highest_plasma_frequency_eV": 6.72, "resistivity_times_mean_free_path_along_best_axis_1e-16_ohm_m2": 5.27, "resistivity_times_mean_free_path_along_worst_axis_1e-16_ohm_m2": 12.4}, "structure": {"cell": {"a": 3.394, "b": 4.536, "c": 22.534}, "sites": [["Ta", "8i", 0, 0, 0.1983], ["Nb", "8i", 0, 0, 0.4037], ["Pd", "4a", 0, 0, 0]], "relaxed_in": "r²SCAN", "starting_structure": "a calculated one, made by putting other elements into a structure from the Materials Project or the Crystallography Open Database and relaxing it with the learned potential PET-OMat"}, "ground_state": {"method": "r²SCAN", "program": "dft", "energy_above_hull_meV_per_atom": 41, "magnetic_order": "none"}, "notes_on_the_results": {"notes": ["The plasma frequency is 6.72 eV along a, 5.13 along b and 4.26 along c, with a root mean square of 5.47. On their own k-mesh, these sums have 1.10 states per eV and atom at the Fermi level.", "The resistivity times λ is 5.27 × 10⁻¹⁶ Ω m² along a, 9.03 along b and 12.4 along c, with a harmonic mean of 7.87."]}, "run_times": {"this_property": ["r²SCAN single point with band energies, 4 runs (5 atoms, 513 k-points): from 16 s (bands at 160 k-points) to 29 s (bands at 447 k-points) on 4 vCPUs (AMD EPYC), summing to 93 s.", "r²SCAN single point with band energies (5 atoms, 513 k-points, bands at 1,013 k-points): 15 s on 16 vCPUs (AMD EPYC).", "BoltzTraP2, band interpolation and Boltzmann transport, 3 runs (5 atoms, 6 bands): from 6 s (160 irreducible k-points) to 9 s (1,013 irreducible k-points) on 4 vCPUs (AMD EPYC), summing to 24 s.", "Together these used 12 vCPU-minutes."]}}